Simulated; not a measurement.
{"formula": "Au7In2SnSb2", "space_group": "C2/m", "property": "Mössbauer parameters", "of": {"nucleus": "197Au"}, "method": {"name": "r²SCAN", "program": "dft", "known_error": "Those of linear gold(I) were 11 to 38% too small, and those of square-planar gold(III) up to 1.9 mm/s off, most of all where the measured one is near zero."}, "notes": ["Spin–orbit coupling is left out, which can move the gradients at and beside Au, In, Sn and Sb. In our tests it moved some heavy elements' by next to nothing, and Bi's in Bi₂Se₃ by over half.", "Where the asymmetry is near 1, the signs and Vzz's axis say little.", "The line was fitted to shifts from −1.47 to +2.45 mm/s, so one outside that range may be further off."], "caution": "Some of these results are doubtful; see the notes after them.", "structure": {"cell": {"a": 6.075, "b": 5.618, "c": 16.135, "beta": 94.81}, "sites": [["Au", "2a", 0, 0, 0], ["Au", "4i", 0.111, 0, 0.423], ["Au", "8j", 0.2144, 0.2497, 0.8588], ["In", "4i", 0.0622, 0, 0.2577], ["Sn", "2b", 0, 0.5, 0], ["Sb", "4i", 0.3828, 0, 0.5763]], "relaxed_in": "r²SCAN", "starting_structure": "a calculated one from the Alexandria database"}, "values": {"sites": {"Au1": {"isomer_shift_mm_per_s": null, "quadrupole_splitting_mm_per_s": 0.72, "Vzz_1e21_V_per_m2": 6.79, "asymmetry": 0.1, "Vzz_axis": "towards a neighbouring Sn"}, "Au2": {"isomer_shift_mm_per_s": null, "quadrupole_splitting_mm_per_s": 0.97, "Vzz_1e21_V_per_m2": 8.29, "asymmetry": 0.82, "Vzz_axis": "at 85° to its shortest bond (to In)"}, "Au3": {"isomer_shift_mm_per_s": null, "quadrupole_splitting_mm_per_s": -1.23, "Vzz_1e21_V_per_m2": -11.5, "asymmetry": 0.22, "Vzz_axis": "towards a neighbouring Au"}}}, "ground_state": {"method": "r²SCAN", "program": "dft", "energy_above_hull_meV_per_atom": 104, "magnetic_order": "none"}, "notes_on_the_results": {"notes": ["The parameters are for atoms at rest. Velocities are for the γ ray of 77.3 keV. The splitting has the sign of eQVzz, for the ground level's tabulated quadrupole moment Q of +547 mb (Stone, IAEA, INDC(NDS)-0833, 2021). A site's number counts its element's sites in the structure's order.", "At Au1 the isomer shift comes out as +1.35 mm/s.", "At Au1, a coarser mesh of k-points changes the quadrupole splitting by 0.07 mm/s.", "At Au2 the isomer shift comes out as +2.95 mm/s.", "At Au2, a coarser mesh of k-points changes the quadrupole splitting by 0.05 mm/s.", "At Au3 the isomer shift comes out as +1.82 mm/s.", "By Löwdin's projections in the DFT code, Au1's d orbitals hold 9.71 electrons, and dxy + dx²−y² − (dxz + dyz)/2 − dz² is 0.00, with z along the axis of Vzz; Au2's d orbitals hold 9.62 electrons, and dxy + dx²−y² − (dxz + dyz)/2 − dz² is −0.06, with z along the axis of Vzz; Au3's d orbitals hold 9.70 electrons, and dxy + dx²−y² − (dxz + dyz)/2 − dz² is +0.03, with z along the axis of Vzz. These counts move charge from anions to cations, so they compare only between sites with like neighbours, and to about 0.03 electron. A positive imbalance makes Vzz more positive, but uneven p orbitals, which aren't counted, often outweigh it.", "The isomer shift is against a source in Pt, from the density at the nucleus by a straight line that is fitted to the measured shifts of 12 sites. It misses those by nearly a fifth of their range, so the shift isn't given as a value."]}, "run_times": {"this_property": ["r²SCAN single point with electric field gradients (12 atoms, 768 k-points): 2.8 min on 16 vCPUs (Intel Xeon).", "r²SCAN single point with electric field gradients on a coarser k-mesh as a check (12 atoms, 384 k-points): 36 s on 4 vCPUs (Intel Xeon).", "r²SCAN single point (12 atoms, 384 k-points): 24 s on 16 vCPUs (Intel Xeon).", "Together these used 54 vCPU-minutes."]}}